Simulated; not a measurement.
{"material": "P4/nmm BiOCl(001) on P6₃/mmc Ti(10-11)", "what": "A dielectric film's permittivity, and the inverse capacitance of its ideal interface, calculated in r²SCAN+rVV10", "check_against_measurements": "The interface capacitance from this method failed its check against measurements, so it is only an ideal, abrupt interface's and shouldn't be taken for a real device's. On six measured capacitors it did worse than guessing, being about 60 m²/F too low for two of amorphous Al₂O₃, for which sapphire stood in, and from 7 too low to 9 too high for the others. The permittivities were far better than guessing, but also missed the bars that were set beforehand: the static one through a few crystals with soft modes, and the electronic one narrowly.", "cell": {"method": "Both lattices are from r²SCAN+rVV10 in VASP, and the electrode is strained to fit the film. This is the pair's smallest fit, whose faces needn't be those that would grow. The learned potential PET-MAD, with D3's dispersion, relaxed 32 placings and chose the endings and how the two lie. r²SCAN+rVV10 in our DFT code then relaxed the stack to 0.01 eV/Å, within any symmetry that it nearly had, and with the electrode's last 3 Å held where that potential left it. The DFT runs have no spin. It wasn't searched for unstable modes, and nothing tests whether the two would react.", "film": {"bulk_lattice_lengths_A": [3.893, 3.893, 7.352], "atoms": 90, "thickness_between_outer_atoms_A": 35.9, "plane_at_the_interface_before_relaxing": "3 Cl"}, "electrode": {"bulk_lattice_lengths_A": [2.93, 2.93, 4.638], "atoms": 30, "thickness_between_outer_atoms_A": 9.2, "plane_at_the_interface_before_relaxing": "6 Ti", "strain_in_the_plane": "+1.7% and −3.8%"}, "shortest_distance_across": "2.42 Å, from the electrode's Ti to the film's Cl"}, "definitions": "The permittivity is along the film's normal. For a film of thickness t, 1/C per area is t/(ε ε₀) plus this one interface's inverse capacitance, and a capacitor's other interface adds its own. t counts from where the film would begin if all its atoms had the density of its middle, and each Å by which that plane is moved into the film adds 11.29/ε m²/F. A negative value only means that the film acts thinner than t. The added oxide thickness is the same quantity in Å of SiO₂. The electrode's imperfect screening is included. A small part of that, the Fermi level's rise within its bands, was worked out from its levels outside the program. Here t counts from 1.57 Å above the electrode's highest atom. Our DFT code's own output counts t from the input's dielectric_boundary, midway between the two sides, and lacks that small part, so it prints another value.", "with_relaxed_ions": {"method": "r²SCAN+rVV10, on 5×3 k-points with 0.15 eV of Gaussian smearing. A charged sheet over the film draws in 3×10¹² electrons per cm², and the values come from a straight line through the potential's change in the film. The ions relax in its field, at 0 K, with the film free along its normal and in shear but clamped in its plane. Constant forces cancel those that the first relaxation left.", "program": "Our DFT code (PAW, 500 eV)", "known_error": "The permittivity was a median of 4% from measurements at room temperature, on 39 crystals, but four of the five measured above 30 came out 18 to 110% too high. The inverse capacitance failed its check, and in trials on about 40 stacks a thicker film, a tighter relaxation or an electrode's finer k-mesh moved it by up to 0.8 m²/F, but for one that then fell into another structure.", "errors_from_the_lines_bend_and_any_leak_alone": {"permittivity": 0.07, "inverse_capacitance_m2_per_F": 0.1}, "static_permittivity": 11.8, "inverse_interface_capacitance_m2_per_F": 2.9, "added_oxide_thickness_A": 1.0}, "with_frozen_ions": {"method": "r²SCAN+rVV10, on 5×3 k-points with 0.15 eV of Gaussian smearing. A charged sheet over the film draws in 3×10¹² electrons per cm², and the values come from a straight line through the potential's change in the film. The ions are frozen.", "program": "Our DFT code (PAW, 500 eV)", "known_error": "The permittivity was 5% too high on average, against 36 measured crystals. This inverse capacitance wasn't compared with measurements. A k-mesh twice as fine moved it by up to 0.3 m²/F on ten electrodes. VASP repeated it within 0.5 on five of the six stacks that had a value in both codes.", "errors_from_the_lines_bend_and_any_leak_alone": {"permittivity": 0.01, "inverse_capacitance_m2_per_F": 0.1}, "electronic_permittivity": 4.76, "inverse_interface_capacitance_m2_per_F": 0.7, "added_oxide_thickness_A": 0.2}, "bulk_crystal": {"method": "The dielectric response of the film's bulk crystal in r²SCAN+rVV10, along the film's normal, at 0 K and in a fixed cell", "program": "our DFT code", "known_error": "Against measurements, the electronic value was 5% too high on average (41 crystals). The static one was a median of 5% off (43), but up to 60% too high where a mode is soft, and over three times too high in rutile.", "pressure_at_this_lattice_GPa": -0.1, "static_permittivity": 11.8, "electronic_permittivity": 4.77}, "structure": {"about": "As relaxed above. The first 90 atoms are the film's.", "cell_in_the_plane_A": [[3.893, 3.893], [-7.786, 3.893]], "symbols": "Cl Bi O O Bi Cl Cl Bi O O Bi Cl Cl Bi O O Bi Cl Cl Bi O O Bi Cl Cl Bi O O Bi Cl Cl Bi O O Bi Cl Cl Bi O O Bi Cl Cl Bi O O Bi Cl Cl Bi O O Bi Cl Cl Bi O O Bi Cl Cl Bi O O Bi Cl Cl Bi O O Bi Cl Cl Bi O O Bi Cl Cl Bi O O Bi Cl Cl Bi O O Bi Cl Ti Ti Ti Ti Ti Ti Ti Ti Ti Ti Ti Ti Ti Ti Ti Ti Ti Ti Ti Ti Ti Ti Ti Ti Ti Ti Ti Ti Ti Ti", "positions_A": "-1.85 4.30 52.49; -3.80 6.24 51.13; -3.80 4.30 49.88; -1.85 6.24 49.88; -1.85 4.30 48.62; -3.80 6.24 47.29; -1.85 4.30 45.09; -3.80 6.25 43.76; -3.80 4.30 42.51; -1.85 6.25 42.51; -1.85 4.30 41.26; -3.80 6.25 39.93; -1.85 4.30 37.74; -3.80 6.25 36.41; -3.80 4.31 35.15; -1.85 6.25 35.15; -1.85 4.30 33.90; -3.80 6.25 32.57; -1.85 4.31 30.38; -3.80 6.26 29.05; -3.79 4.32 27.80; -1.85 6.26 27.80; -1.85 4.32 26.54; -3.79 6.27 25.21; -1.82 4.28 23.03; -3.78 6.29 21.64; -3.72 4.33 20.47; -1.83 6.21 20.43; -1.90 4.37 19.39; -3.05 7.13 16.64; -5.74 4.30 52.49; 0.09 2.35 51.12; 0.09 0.40 49.88; 2.04 2.35 49.88; -5.74 4.30 48.62; 0.09 2.35 47.29; -5.74 4.30 45.09; 0.09 2.35 43.76; 0.09 0.41 42.51; 2.04 2.35 42.51; -5.74 4.30 41.26; 0.09 2.35 39.93; -5.74 4.30 37.74; 0.10 2.36 36.41; 0.10 0.41 35.15; 2.04 2.36 35.15; -5.74 4.30 33.90; 0.10 2.36 32.57; -5.74 4.31 30.38; 0.09 2.37 29.05; 0.10 0.42 27.80; 2.04 2.37 27.80; -5.74 4.32 26.56; 0.11 2.36 25.22; -5.73 4.34 23.00; 0.20 2.29 21.71; 3.93 4.35 20.43; -5.73 6.35 20.47; -4.91 5.18 17.36; -0.45 2.55 16.86; 2.04 4.30 52.49; 0.10 6.24 51.13; 0.09 4.30 49.88; -1.85 2.35 49.88; 2.04 4.30 48.62; -3.80 2.35 47.29; 2.04 4.30 45.09; -3.80 2.35 43.76; 0.09 4.30 42.51; -1.85 2.35 42.51; 2.04 4.30 41.26; -3.80 2.35 39.93; 2.04 4.30 37.74; -3.80 2.36 36.41; 0.10 4.30 35.16; -1.85 2.36 35.16; 2.04 4.30 33.90; -3.80 2.36 32.57; 2.04 4.31 30.38; -3.79 2.37 29.05; 0.10 4.32 27.79; -1.85 2.37 27.79; 2.05 4.31 26.54; -3.81 2.38 25.22; 2.00 4.36 23.03; -3.89 2.49 21.71; 0.09 4.29 20.37; -1.89 2.37 20.37; 2.09 4.28 19.40; 0.21 5.76 16.87; -2.50 3.57 6.00; -0.08 5.01 6.36; -2.15 5.38 8.06; -3.64 2.97 8.47; -0.43 4.77 10.37; -3.26 4.89 10.72; -3.81 2.73 12.70; -1.52 4.29 12.92; -3.38 4.97 14.86; -1.18 6.79 15.09; -3.80 6.17 6.00; -5.27 3.72 6.36; -7.34 4.09 8.06; -4.94 5.57 8.47; -5.62 3.43 10.33; 3.25 3.57 10.70; -5.19 5.34 12.74; -2.81 6.90 12.85; 3.03 3.44 14.80; 1.13 1.56 15.19; -1.20 0.98 6.00; 1.22 2.42 6.36; -0.86 2.79 8.06; 1.55 4.27 8.47; 0.87 2.11 10.39; -1.92 2.33 10.65; 1.29 4.06 12.56; -0.28 1.75 12.95; -2.05 2.31 15.05; 0.08 4.15 15.03"}, "notes_on_the_results": {"warnings": ["At the interface, 1 Bi of the film's atoms lost at least half of their bonds within it."]}, "run_times": ["structure search with the learned potential PET-MAD and D3 (120 atoms): 162 s on 16 vCPUs (Intel Xeon).", "r²SCAN+rVV10 relaxation of the stack in our DFT code (120 atoms): 2,977 s on 16 vCPUs (AMD EPYC).", "r²SCAN+rVV10 gating of the stack with frozen ions in our DFT code (120 atoms): 515 s on 32 vCPUs (AMD EPYC).", "r²SCAN+rVV10 gating of the stack with relaxed ions in our DFT code (120 atoms): 3,886 s on 60 vCPUs (Intel Xeon).", "r²SCAN+rVV10 dielectric response of the bulk crystal in our DFT code (6 atoms): 39 s on 16 vCPUs (AMD EPYC)."]}